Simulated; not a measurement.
{"formula": "AgGa0.5Rh0.5O2", "space_group": "R-3m", "property": "random alloy", "of": {"alloy": "AgGa1-xRhxO2", "x": 0.5}, "method": {"name": "r²SCAN on a special quasirandom cell of 120 atoms, at 0 K and without the entropy of mixing; the gap is HSE06's without spin–orbit coupling, self-consistent on one k-point, plus what a dense mesh adds in the end members, and with degenerate band edges averaged", "program": "The DFT code, and icet 4.0 for the arrangement", "known_error": "In our tests on 13 compounds of Ru, Rh or Os without moments, to which it gave under 2.3 eV, HSE06's gap was always wider than the measured one, by 0.35 eV on average; in 15 alloys, mostly of tetrahedral semiconductors, its bowing was 0.2 eV off on average."}, "notes": ["The gap with spin–orbit coupling is HSE06's, less the 0.02 eV that the coupling takes from the end members' gaps in r²SCAN, in proportion.", "The distances are means over each shared site's 6 nearest atoms.", "The formation energy is relative to fcc Ag, fcc Rh, α-Ga and O₂ molecules.", "Coordinates of k are in the reciprocal axes of the conventional cell."], "values": {"band_gap_eV": 2.21, "band_gap_with_spin_orbit_eV": 2.19, "gap_type": "indirect", "valence_top_at": "zone-boundary point k = (0, 0.5, 1)", "conduction_bottom_at": "Γ", "bowing_at_this_x_eV": 1.4, "end_members_gaps_in_this_structure_eV": {"AgGaO2": 2.02, "AgRhO2": 2.11}, "mixing_energy_meV_per_atom": -9.7, "interaction_parameter_eV_per_shared_site": -0.155, "formation_energy_eV_per_atom": -1.08, "density_g_per_cm3": 7.6, "volume_Å3_per_atom": 12.36, "volume_above_vegards_law_percent": 0.0, "mean_nearest_neighbour_distances_Å": {"Ga–O": 2.0, "Rh–O": 2.04}}, "structure": {"cell": {"a": 3.031, "c": 18.642}, "sites": [["Ag", "3a", 0, 0, 0], [{"Ga": 0.5, "Rh": 0.5}, "3b", 0, 0, 0.5], ["O", "6c", 0, 0, 0.1128]], "relaxed_in": "r²SCAN", "starting_structure": "one between the relaxed AgGaO2 and AgRhO2, both begun in the structure of AgGaO2, which is a calculated one from the Open Quantum Materials Database"}, "ground_state": {"method": "r²SCAN", "program": "dft", "energy_above_hull_meV_per_atom": 0}, "notes_on_the_results": {"notes": ["The bowing is of the gap from zone-boundary point k = (0, 0.5, 1) to Γ, which is 2.02 eV in AgGaO2 and 3.10 in AgRhO2.", "The structure is the supercell's average, in AgGaO2's symmetry, and the atoms lie up to 0.08 Å from its sites. A learned potential took the relaxation's first steps, and DFT finished it."]}, "run_times": {"this_property": ["r²SCAN single point, 6 runs: from 3 s (4 atoms, 200 k-points, light settings) to 6 s (4 atoms, 240 k-points) on 4 vCPUs, summing to 28 s.", "r²SCAN relaxation (4 atoms, 256 k-points, 6 steps): 5 s on 4 vCPUs (Intel Xeon 6975P-C).", "r²SCAN single point with band energies, 2 runs (4 atoms, 256 k-points): 6 s (bands at 150 k-points) and 6 s (bands at 21 k-points) on 4 vCPUs (AMD EPYC).", "The learned potential PET-MAD, first guess at the structure, which DFT may not use (4 atoms): 14 s on 4 vCPUs (AMD EPYC).", "r²SCAN single point, 6 runs: from 4 s (4 atoms, 200 k-points, light settings) to 7 s (8 atoms, 100 k-points, spin-polarised, light settings) on 4 vCPUs (AMD EPYC), summing to 33 s.", "r²SCAN relaxation (4 atoms, 256 k-points, 4 steps): 6 s on 4 vCPUs (AMD EPYC).", "r²SCAN relaxation (120 atoms, 2×2×2 k-mesh, 4 steps): 90 s on 16 vCPUs (AMD EPYC).", "r²SCAN single point with band energies, 4 runs (4 atoms): from 4 s (30 k-points, bands at 5 k-points) to 8 s (400 k-points, bands at 269 k-points) on 4 vCPUs (AMD EPYC), summing to 21 s.", "r²SCAN single point with band energies (120 atoms, 1 k-point, bands at 10 k-points): 74 s on 16 vCPUs (AMD EPYC).", "The learned potential PET-MAD, relaxations of the shaken end members, with the choice of their supercell (120 atoms): 86 s on 4 vCPUs (AMD EPYC).", "HSE06 single point with band energies, 4 runs (4 atoms, bands at 5 k-points): from 10 s (30 k-points) to 14 s (432 k-points) on 16 vCPUs (AMD EPYC), summing to 47 s.", "icet and the learned potential PET-MAD, search for a special quasirandom structure, and its relaxation to start DFT from (120 atoms): 57 s on 4 vCPUs (AMD EPYC).", "r²SCAN+SOC single point with band energies, 2 runs (4 atoms, 30 k-points, bands at 5 k-points): 6 to 7 s each on 4 vCPUs (AMD EPYC).", "HSE06 single point with unfolded bands (120 atoms, 1 k-point, bands at 3 k-points): 61 min on 16 vCPUs (AMD EPYC).", "Together these used 17 vCPU-hours.", "Its runs, timed or not, include those on its pure end members."]}}